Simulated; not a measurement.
{"formula": "BaSrBiNbO6", "space_group": "P222", "property": "orbital make-up of the electronic states", "method": {"name": "r²SCAN, with Löwdin's projections of the states", "program": "our DFT code", "known_error": "In our tests on 61 crystals, our DFT code and VASP agreed within 0.05 eV on a centre and 1 point on a share nine times in ten, but another choice of orbitals often changes a share by 10 to 60% of itself, and typically moves a centre by 0.1 eV, or by 0.3 for an early metal's d and 0.7 for a metal's p."}, "notes": ["Our DFT code projects the states on free atoms' orbitals, made orthogonal by Löwdin's method, and our own script averages over energy, so counts and shares are approximate.", "A shell's centre is the mean energy of the middle 80% of its filled states, over all its element's atoms, and its marks are the means around their 10% and 90% points. Its count includes its share of the bonds, so a formally empty shell has one too.", "What a shell has below the lowest energy that is counted, as in the 2s bands of N, O and F, is left out, so its count can be short.", "Energies are from the valence-band top, and states are counted down to −12 eV, or −17 for Ba 5p and Bi 6s. A shell may have gaps between its marks, so its centre is a mean and needn't be a level. Weight in a distant band can pull a mark far out, and the centre too.", "The shares of the highest filled and the lowest empty state are means over any states that are degenerate with them. Those within 0.3 eV can differ, since a flatter band nearby can outweigh that state.", "The rest of the states lies in shells that aren't named, such as most elements' outer s, or in no orbital, as between the atoms. Most metals' empty p shells aren't projected on, so their neighbours' counts and shares take in part of that weight.", "The empty d shells of Ba and Sr are projected on for the shares, and not for the counts.", "The d shells of Ba and Sr are wide enough to take in part of the neighbours' states, so their weight in the filled states can be too high.", "These states are calculated without spin–orbit coupling, which would split Ba 5p and Bi 6p.", "The remaining notes are on the crystal's structure and ground state.", "With spin–orbit coupling a gap in r²SCAN is usually too narrow, so it needn't be nearer the real one than the gap without."], "caution": "The crystal's structure or ground state is in some doubt; see the notes after the results.", "values": {"filled_shells": {"Ba 5p": {"electrons_per_atom": 5.9, "centre_eV": -11.98, "lower_mark_eV": -12.4, "upper_mark_eV": -11.1}, "Bi 6s": {"electrons_per_atom": 1.7, "centre_eV": -8.4, "lower_mark_eV": -10.1, "upper_mark_eV": -0.6}, "Bi 6p": {"electrons_per_atom": 1.3, "centre_eV": -4.59, "lower_mark_eV": -5.5, "upper_mark_eV": -2.4}, "Nb 4d": {"electrons_per_atom": 2.6, "centre_eV": -4.38, "lower_mark_eV": -5.4, "upper_mark_eV": -3.0}, "O 2p": {"electrons_per_atom": 5.1, "centre_eV": -2.9, "lower_mark_eV": -5.0, "upper_mark_eV": -1.5}}, "shares_within_0.3_eV_of_the_valence_band_top_percent": {"O 2p": 73, "Bi 6s": 19, "Nb 4d": 2, "Bi 6p": 2, "Sr 4d": 1, "the rest": 4}, "shares_within_0.3_eV_of_the_conduction_band_bottom_percent": {"Nb 4d": 58, "O 2p": 14, "Bi 6p": 12, "Ba 5d": 6, "Sr 4d": 2, "the rest": 8}, "shares_of_the_highest_filled_state_percent": {"O 2p": 73, "Bi 6s": 21, "Bi 6p": 2, "Nb 4d": 1, "the rest": 3}, "shares_of_the_lowest_empty_state_percent": {"Nb 4d": 57, "Bi 6p": 22, "O 2p": 9, "Ba 5d": 6, "Sr 4d": 1, "the rest": 5}}, "structure": {"cell": {"a": 8.496, "b": 8.582, "c": 8.442}, "sites": [["Ba", "1a", 0, 0, 0], ["Ba", "1b", 0.5, 0, 0], ["Ba", "1d", 0, 0, 0.5], ["Ba", "1h", 0.5, 0.5, 0.5], ["Sr", "1c", 0, 0.5, 0], ["Sr", "1e", 0.5, 0.5, 0], ["Sr", "1f", 0.5, 0, 0.5], ["Sr", "1g", 0, 0.5, 0.5], ["Bi", "4u", 0.249, 0.2599, 0.2557], ["Nb", "4u", 0.2497, 0.2561, 0.7507], ["O", "4u", 0.0186, 0.2478, 0.7033], ["O", "4u", 0.2084, 0.2997, 0.9757], ["O", "4u", 0.2312, 0.4909, 0.6994], ["O", "4u", 0.2581, 0.0336, 0.7887], ["O", "4u", 0.2972, 0.216, 0.5177], ["O", "4u", 0.4777, 0.2875, 0.7896]], "relaxed_in": "r²SCAN", "starting_structure": "a calculated one from the Materials Project"}, "ground_state": {"method": "r²SCAN", "program": "our DFT code", "energy_above_hull_meV_per_atom": 51, "magnetic_order": "none"}, "notes_on_the_results": {"notes": ["The highest energy at which Ba 5p holds most of the states is −11.56 eV, and the next band begins 1.30 eV above that.", "The remaining notes are on the crystal's structure and ground state.", "The ground state's band edges weren't searched for again with spin–orbit coupling, so its gap with that may be too wide.", "Without spin–orbit coupling, a wide gap in r²SCAN of an oxide of Bi is typically within about 10% of the measured edge of absorption."]}, "run_times": {"this_property": ["Our DFT code, r²SCAN single point with density of states, 2 runs (40 atoms, 3×3×3 k-mesh, 7×7×7 k-mesh for the density of states): 2.7 to 3.3 min each on 16 vCPUs (AMD EPYC).", "Of these, the runs added for the analysis of the shells (methods run: r²SCAN) used 53 vCPU-minutes.", "Of these, the runs added for the analysis of the band edges (methods run: r²SCAN) used 44 vCPU-minutes.", "A calculation may also rest on runs that weren't added for it."]}}